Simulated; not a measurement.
{"formula": "Sr2MgIrO6", "space_group": "Fm-3m", "property": "magnetic ordering temperature, exchange couplings and magnons", "method": {"name": "r²SCAN linear response, with a classical Monte Carlo", "program": "The DFT code and UppASD 6.0.2"}, "notes": ["These values belong to the calculated collinear order, which may well not be the real one, and another order would have others.", "The spins are turned slightly, with all the electrons free to relax, and the energy is mapped on E = −Σ J e·e over pairs of unit vectors, so a positive J favours parallel spins.", "The model leaves out anisotropy, which can hold a collinear order against a small gain.", "The Curie–Weiss temperature is much rougher than an ordering temperature, and can have the wrong sign where couplings compete.", "A coupling's neighbours are the number of such pairs that an atom of its first site has, on average.", "With the same couplings, quantum spins S would have mean-field and Curie–Weiss temperatures (S + 1)/S times as large as these classical ones.", "The values leave out spin–orbit coupling.", "The remaining notes are on the crystal's structure and ground state.", "The magnetic orders were compared without spin–orbit coupling, which is strong on Ir, and can change which is lowest.", "r²SCAN can choose the wrong magnetic order, or give one to a crystal that really has none."], "caution": "Some of these results are doubtful; see the notes after them.", "values": {"neel_temperature_K": null, "mean_field_temperature_K": null, "curie_weiss_temperature_K": -573, "model_keeps_the_order": false, "magnon_bandwidth_meV": null, "mean_spins_with_what_they_induce_μB": {"Ir": 2.77}, "chief_couplings": [{"pair": "Ir–Ir", "distance_Å": 5.58, "neighbours": 4, "spins": "parallel", "J_meV": -29.8}, {"pair": "Ir–Ir", "distance_Å": 5.58, "neighbours": 8, "spins": "opposed", "J_meV": -7.9}, {"pair": "Ir–Ir", "distance_Å": 7.89, "neighbours": 4, "spins": "parallel", "J_meV": 8.1}, {"pair": "Ir–Ir", "distance_Å": 7.89, "neighbours": 2, "spins": "parallel", "J_meV": 1.6}, {"pair": "Ir–Ir", "distance_Å": 9.66, "neighbours": 16, "spins": "opposed", "J_meV": -0.27}, {"pair": "Ir–Ir", "distance_Å": 9.66, "neighbours": 8, "spins": "parallel", "J_meV": 0.07}, {"pair": "Ir–Ir", "distance_Å": 11.16, "neighbours": 4, "spins": "parallel", "J_meV": 2.9}, {"pair": "Ir–Ir", "distance_Å": 11.16, "neighbours": 8, "spins": "parallel", "J_meV": 0.0}]}, "structure": {"cell": {"a": 7.889}, "sites": [["Sr", "8c", 0.25, 0.25, 0.25], ["Mg", "4a", 0, 0, 0], ["Ir", "4b", 0.5, 0.5, 0.5], ["O", "24e", 0.257, 0, 0]], "relaxed_in": "r²SCAN", "starting_structure": "a calculated one from the Materials Project"}, "ground_state": {"method": "r²SCAN", "program": "dft", "energy_above_hull_meV_per_atom": 0, "magnetic_order": "antiferromagnetic"}, "notes_on_the_results": {"notes": ["In this calculation it is an insulator, with a gap of 0.23 eV. That is judged on a k-mesh, between whose points so narrow a gap may close. The moment on O (0.20 μB) counts as induced, and not as a spin. Induced moments are by Hirshfeld's partitioning.", "All of one atom's couplings add up to: Ir −15.5 meV. In such a sum each counts as positive where it favours this order. The model fades them out between 7 and 14 Å, and each sum is of the faded ones, though the chief couplings are given whole. Pairs that the crystal's symmetry relates have different couplings in this order, which no Heisenberg model on a rigid lattice would give. The couplings are therefore averaged, and then add up to: Ir +100 meV. In the model, parallel spins lie 124 meV per spin above this order, with the structure held.", "In the model this order is stable against every small turn, so no spiral, canting or other order lies lower. That is for the averaged couplings. With those that were calculated, a small turn lowers this order's energy markedly, so a canted state or another order may lie lower.", "In a classical Monte Carlo (UppASD) it orders at 242 K, against 389 K in mean field. Couplings that oppose this order cancel 38% of those that favour it. The Monte Carlo's figure is sensitive to errors in that share.", "Magnons, by UppASD's linear spin-wave theory without anisotropy: their band is 109 meV wide, and long waves travel at 65 km/s in the fastest direction. The long waves' speed in the slowest direction couldn't be settled.", "Since the couplings that were calculated leave this order far from stable, neither its ordering temperatures nor its magnons count as values.", "The response is on a k-mesh of 108 points, with a smearing of 0.05 eV.", "The remaining notes are on the crystal's structure and ground state.", "Without a U, the gap in r²SCAN of a compound with moments on an open d shell can be several times too narrow."]}, "run_times": {"this_property": ["r²SCAN single point (20 atoms, 64 k-points, spin-polarised, light settings): 7 s on 4 vCPUs (AMD EPYC).", "r²SCAN single point with exchange couplings (20 atoms, 108 k-points, spin-polarised): 3.1 min on 16 vCPUs (Intel Xeon).", "UppASD, classical Heisenberg Monte Carlo temperature scan with the model's ground state and spin waves (2 spins and 86 couplings per cell, supercells of some thousands of spins): 1.9 min on 2 vCPUs (AMD EPYC).", "Together these used 54 vCPU-minutes."]}}